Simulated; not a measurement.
{"formula": "BaSc2F8", "space_group": "C2", "property": "Pockels effect", "method": {"name": "r²SCAN perturbation theory for χ⁽²⁾, the Raman tensors, the Born charges and the vibrations at Γ, in a clamped cell at 0 K and at low optical frequency", "program": "The DFT code, with our own scripts for combining those by Veithen, Gonze and Ghosez's formula", "known_error": "In our tests on ten bulk crystals with gaps over 1.5 eV in r²SCAN, a main entry was typically 16% from the measured one and 0.6 to 1.3 times it, but three or four times off against films of AlN and GaN, and other entries were rougher."}, "notes": ["r is in Voigt's notation, with x along a, y along b and z normal to both. Symmetry gives the entries that aren't listed, and all change sign in the inverted crystal.", "Each largest value is over all polarisations of the light and directions of the field. The field's sense, which isn't given, is the one that makes r positive, and its parts' signs follow that.", "A field E changes the refractive index n by −n³rE/2.", "The electrons' and the ions' parts are given for the six largest entries only.", "The remaining notes are on the crystal's structure and ground state.", "The gap of a halide in r²SCAN is typically 25 to 35% too narrow, by our tests."], "caution": "The crystal's structure or ground state is in some doubt; see the notes after the results.", "values": {"largest_r_pm_per_V": 2.89, "largest_n3r_pm_per_V": 10.2, "largest_n3r_over_the_permittivity_along_the_field_pm_per_V": 0.92, "of_the_largest_r": {"light_polarised": "at θ = 52° from z and φ = 95° from x", "field": "at θ = 35° from z and φ = −142° from x", "electrons_part_pm_per_V": 0.4, "ions_part_pm_per_V": 2.49, "clamped_permittivity_along_the_field": 11.6, "vibrations_that_give_most": [{"frequency_cm-1": 96, "part_pm_per_V": 0.83, "kinetic_energy": "51% on F and 45% on Ba"}, {"frequency_cm-1": 91, "part_pm_per_V": 0.82, "kinetic_energy": "55% on Ba, 31% on F and 13% on Sc"}]}, "of_the_largest_n3r_over_the_permittivity": {"light_polarised": "at θ = 60° from z and φ = 92° from x", "field": "at θ = 43° from z and φ = −103° from x", "refractive_index": 1.521, "r_pm_per_V": 2.73, "electrons_part_pm_per_V": 0.4, "ions_part_pm_per_V": 2.33, "clamped_permittivity_along_the_field": 10.5, "vibrations_that_give_most": [{"frequency_cm-1": 91, "part_pm_per_V": 0.69, "kinetic_energy": "46% on Ba, 42% on F and 11% on Sc"}, {"frequency_cm-1": 91, "part_pm_per_V": 0.65, "kinetic_energy": "55% on Ba, 31% on F and 13% on Sc"}]}, "r_pm_per_V": {"r43": 2.43, "r22": -2.42, "r41": -1.29, "r32": 1.13, "r52": -0.73, "r12": 0.65, "r61": 0.39, "r63": -0.36}, "electrons_parts_pm_per_V": {"r43": 0.27, "r22": -0.47, "r41": -0.23, "r32": 0.27, "r52": -0.22, "r12": 0.06}, "ions_parts_pm_per_V": {"r43": 2.16, "r22": -1.95, "r41": -1.06, "r32": 0.86, "r52": -0.51, "r12": 0.59}, "refractive_indices_for_light_polarised": {"at θ = 27° from z and φ = 0° from x": 1.515, "along b": 1.521, "at θ = 63° from z and φ = 180° from x": 1.541}}, "structure": {"cell": {"a": 14.132, "b": 4.801, "c": 4.908, "beta": 100.45}, "sites": [["Ba", "2a", 0, 0, 0], ["Sc", "4c", 0.1909, 0.6351, 0.7115], ["F", "4c", 0.0836, 0.4651, 0.8593], ["F", "4c", 0.0965, 0.8905, 0.5067], ["F", "4c", 0.2002, 0.3684, 0.4047], ["F", "4c", 0.2013, 0.9147, 0.0374]], "relaxed_in": "r²SCAN", "starting_structure": "a calculated one from the Alexandria database"}, "ground_state": {"method": "r²SCAN", "program": "dft", "energy_above_hull_meV_per_atom": 23, "magnetic_order": "none"}, "notes_on_the_results": {"notes": ["The electrons' response keeps r²SCAN's own gap, which is about 7.1 eV on its k-mesh, though a mesh can miss the band edges. The cell is clamped, as above its acoustic resonances, so the part that a piezoelectric strain adds is left out.", "The product n³r is largest for about the same light and field as r.", "The remaining notes are on the crystal's structure and ground state.", "Another structure of this formula, one built by analogy with a form of BaY₂F₈, in space group C2/m, lies 7 meV per atom below the crystal."]}, "run_times": {"this_property": ["r²SCAN DFPT Raman tensors and χ⁽²⁾ with their ground state (11 atoms, 20 k-points, 50-point k-mesh for the density and further k-points of its own for the field's response): 25 s on 16 vCPUs (Intel Xeon).", "r²SCAN DFPT Γ-point phonons, permittivity and Born charges with their ground state (11 atoms, 60 k-points, further k-points of its own for the field's response): 38 s on 16 vCPUs (Intel Xeon).", "Together these used 17 vCPU-minutes."]}}